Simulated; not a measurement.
{"title": "The resistivity that dilute Ca adds to Nb", "method": "Plane-wave PAW DFT in our DFT code, at 570 eV with a Fermi–Dirac smearing of 0.1 eV. In a small cell of 64 sites, r²SCAN relaxed each defect from one or more shaken starts with no symmetry, and the lowest end was searched for lower electronic and magnetic states in each functional but LAK, which is run without spin, and only where r²SCAN finds no moment. A moment that gains under 0.01 eV is dropped. That form, and up to two within 0.2 eV of it, were then relaxed with their symmetry held in a large cell of 216 sites at the crystal's own lattice, which chose between them. The resistivity is that of a lone defect in the infinite metal, to all orders in the large cell's self-consistent potential (on 4×4×4 k-points), and is averaged over its equivalent sites and orientations. One at.% is one defect for each 100 of the crystal's atoms. PBEsol, RPBE and LAK take the same structure, scaled to their own volume of the crystal. It's the cold, dilute limit, with no phonons, clusters or Kondo effect, and with no spin–orbit coupling unless that is named.", "our tests": "In our r²SCAN tests on about ten symmetric defects in six good metals, a denser mesh or a smearing of 0.04 eV changed the resistivity by at most 2%, and a cell of half the size by at most 4% (or 5% for one very weak scatterer). On 28 impurities' places, about twice as many fresh starts of the same kinds found nothing lower by more than about 0.01 eV, but other kinds of start often did. The functionals' spread is no bound on the error. Where H, B, C, N, O, F, P, S, Cl or Ar stands for a host atom, it was also searched from farther off that site. That found a lower form or pair at about one site in five, as their records say. Other guests had that search only in a few roomy hosts. About 600 of the searched sites also had a wider search in VASP, which led to a still lower form or pair at about 4% of them, so some of the rest probably have one too.", "lab check": "This method passed its lab check on elemental metals. The main method differed from the measured residual resistivities of 67 solutes and vacancies, in 12 elemental metals, by 30% on average, where our limit for passing is 35%. The 6 vacancies were off by a factor of 1.6 on average (5 too high), and the 12 solutes in cobalt by a factor of 1.6 on average (11 too low). The worst was a magnetic solute, too low by a factor of 4.9 in r²SCAN, but within a quarter in three other functionals. The main method differed from 6 less certain values, among them Ru's only two, by a factor of 2.3 on average. We found no measurement for Rh, Ir or a compound.", "host": {"formula": "Nb", "structure": "bcc", "space group": "Im-3m (229)", "a, b and c in r²SCAN, Å": [3.304, 3.304, 3.304]}, "defects": [{"defect": "Ca on the Nb site", "the added resistivity in the dilute limit, in µΩ·cm per at.%, as a mean over directions": {"r²SCAN": 5.3, "PBEsol": 5.03, "RPBE": 5.28, "LAK": 5.84}, "the methods' range, as % of their mean": 15, "that resistivity from the small cell, in r²SCAN": {"relaxed": 5.52, "with the host's atoms left on their sites": 2.27}, "the relaxed defect, in r²SCAN": {"nearest atoms' distances from it, Å (and those of their sites in the perfect crystal)": ["8 Nb at 3.01 (2.86)", "6 Nb at 3.35 (3.30)"], "largest move of a host atom, Å": 0.15, "swelling of the crystal at a fixed number of sites, Å³, from the stress": 10.1, "Bader charge, e": 1.1}, "search": {"starts": 1}}], "series": ["The resistivity of Ca in place of an atom in conductors for wiring", "The resistivity of foreign atoms on the Nb site of Nb"], "structures, in r²SCAN": {"crystal": {"primitive vectors, Å": [[-1.6522, 1.6522, 1.6522], [1.6522, -1.6522, 1.6522], [1.6522, 1.6522, -1.6522]], "atoms, Å": ["Nb 0 0 0"], "supercell, in primitive vectors": [[6, 0, 0], [0, 6, 0], [0, 0, 6]]}, "Ca on the Nb site": {"place in the crystal, Å": [0.0, 0.0, 0.0], "nearest atoms, from there": ["Ca 0 0 0", "Nb 1.739 1.739 -1.739", "Nb -1.739 -1.739 1.739", "Nb 1.739 -1.739 1.739", "Nb -1.739 1.739 -1.739", "Nb -1.739 1.739 1.739", "Nb 1.739 1.739 1.739", "Nb 1.739 -1.739 -1.739", "Nb -1.739 -1.739 -1.739", "Nb 3.348 0 0", "Nb -3.348 0 0", "Nb 0 3.348 0", "Nb 0 0 3.348", "Nb 0 -3.348 0", "Nb 0 0 -3.348", "Nb 0 -3.319 3.319", "Nb 0 3.319 -3.319", "Nb -3.319 0 3.319", "Nb 3.319 3.319 0", "Nb 3.319 0 3.319", "Nb -3.319 3.319 0", "Nb 0 3.319 3.319", "Nb 0 -3.319 -3.319", "Nb 3.319 0 -3.319", "Nb 3.319 -3.319 0", "Nb -3.319 0 -3.319", "Nb -3.319 -3.319 0"]}}, "run_times": ["r²SCAN relaxation of the perfect crystal in our DFT code (1 atoms): 4 s on 8 vCPUs (AMD EPYC).", "r²SCAN relaxations from several starts, without symmetry, in our DFT code (64 atoms): 1,032 s on 16 vCPUs (Intel Xeon 6975P-C).", "r²SCAN search for lower electronic states in our DFT code (64 atoms): 938 s on 16 vCPUs (AMD EPYC).", "PBEsol stresses of the perfect crystal, for its volume, in our DFT code (1 atoms): 7 s on 8 vCPUs (AMD EPYC).", "PBEsol search for lower electronic states in our DFT code (64 atoms): 372 s on 16 vCPUs (Intel Xeon Platinum 8488C).", "RPBE stresses of the perfect crystal, for its volume, in our DFT code (1 atoms): 7 s on 8 vCPUs (AMD EPYC).", "RPBE search for lower electronic states in our DFT code (64 atoms): 526 s on 16 vCPUs (AMD EPYC 9755).", "r²SCAN relaxation in our DFT code (216 atoms): 434 s on 16 vCPUs (AMD EPYC 9755).", "r²SCAN residual resistivity in our DFT code, 3 runs (64 to 216 atoms): 67 to 1,157 s each on 16 vCPUs (AMD EPYC, AMD EPYC 9755).", "PBEsol residual resistivity in our DFT code (216 atoms): 963 s on 16 vCPUs (AMD EPYC 9755).", "RPBE residual resistivity in our DFT code, in which at least one calculation stopped for want of memory: 779 s on 16 vCPUs (AMD EPYC 9755).", "RPBE residual resistivity in our DFT code (216 atoms): 26 s on one H100.", "LAK stresses of the perfect crystal, for its volume, in our DFT code (1 atoms): 10 s on 8 vCPUs (AMD EPYC).", "LAK residual resistivity in our DFT code (216 atoms): 366 s on 16 vCPUs (AMD EPYC 9R45).", "r²SCAN single point on the perfect supercell in our DFT code, 2 runs (64 to 216 atoms): 40 to 60 s each on 16 vCPUs (AMD EPYC, Intel Xeon).", "PBEsol single point on the perfect supercell in our DFT code (216 atoms): 57 s on 16 vCPUs (AMD EPYC).", "RPBE single point on the perfect supercell in our DFT code (216 atoms): 57 s on 16 vCPUs (AMD EPYC).", "r²SCAN stresses of the perfect crystal, for its volume, in our DFT code (1 atoms): 8 s on 8 vCPUs (AMD EPYC)."]}